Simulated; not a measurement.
{"formula": "Ta4Co5As5", "space_group": "I-4", "property": "spin–orbit splittings at the band edges", "method": {"name": "r²SCAN with spin–orbit coupling", "program": "dft", "known_error": "In our tests on 11 semiconductors with no atom heavier than tellurium, r²SCAN's split-off energies were typically 5% under the measured ones (in Carrier and Wei, arXiv:cond-mat/0403409), while its gaps are usually too narrow, and its spin splittings have had only one test against measurement (Sakano et al., arXiv:1205.3005)."}, "notes": ["The bands, and so the gap, were made self-consistent with spin–orbit coupling, with no atom moved.", "Coordinates of k are in the reciprocal axes of the conventional cell.", "The remaining notes are on the crystal's structure and ground state.", "The gap in r²SCAN is typically 20 to 30% too narrow, by our tests."], "values": {"r²SCAN_gap_without_the_coupling_eV": 1.36, "r²SCAN_gap_with_the_coupling_eV": 1.34, "valence_top_at": "near k = (0, 0, 0.57)", "conduction_bottom_at": "near k = (0.58, 0.33, 0)", "valence_spin_splitting_meV": 0, "conduction_spin_splitting_meV": 29, "conduction_spin_splitting_coefficient_α_eV_Å": 0.19}, "structure": {"cell": {"a": 8.854, "c": 5.656}, "sites": [["Ta", "8g", 0.0979, 0.2003, 0.2517], ["Co", "2a", 0, 0, 0], ["Co", "8g", 0.1061, 0.7095, 0.4876], ["As", "2c", 0, 0.5, 0.25], ["As", "8g", 0.0946, 0.2124, 0.7512]], "relaxed_in": "r²SCAN", "starting_structure": "a calculated one from the Open Quantum Materials Database"}, "ground_state": {"method": "r²SCAN", "program": "dft", "energy_above_hull_meV_per_atom": 0, "magnetic_order": "none"}, "notes_on_the_results": {"notes": ["Without the coupling, neither edge is a threefold level that lies clear of the other bands, so no split-off energy is given.", "Spins at the valence edge: the band's two branches lie within 1 meV of each other. The edge is a valley away from the k-points at which time reversal makes them meet, so it has no linear coefficient. Of such points the band comes nearest to the edge at the zone-boundary point k = (0.5, 0, 0.5), 21 meV lower, near which its branches part by 2αk, with α of 0.14 eV Å roughly along [1 1 −3] and next to nothing across it.", "Spins at the conduction edge: the band's two branches lie 29 meV apart. The edge lies 0.132 Å⁻¹ from the zone-boundary point k = (0.5, 0.5, 0), where time reversal makes them meet, and 9.3 meV lower than the band there. Near that point they part by 2αk, with a linear coefficient α of 0.19 eV Å roughly along [3 −1 0], 0.07 along [0 0 1], and next to nothing at right angles to both. The spins keep mostly to one axis, along [1 −3 0]. Their component along it makes up 93% of their squared length, with each direction of k weighted by its splitting squared. The points that are equivalent to it, or nearly, have other axes, and over them all the share is 46%. Rashba's pattern makes up 29% of the spins' squared length, with the same weights."]}, "run_times": {"this_property": ["r²SCAN+SOC single point with band energies (14 atoms, 45 k-points, with a search for the band edges over many further k-points): 84 s on 16 vCPUs (AMD EPYC)."]}}